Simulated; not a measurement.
{"material": "amorphous SiO₂/largely crystalline HfO₂ with an oxide layer of 75% Ag and 25% Mo", "family": "dipole layers between amorphous silica and largely crystalline hafnia", "design": {"dopant": "Mo", "codopant": "Ag", "share": 75}, "added_cations_1e14_per_cm2": {"Ag": 5.44, "Mo": 1.81}, "method": "Learned potentials made this structure. NEP89 quenched the two films, and PET-MAD relaxed them, and then, with every mass set to 25 u, melted the middle of the stack at 5000 K, held it at 3200 K for 4.5 ps, cooled it to 1400 K in 9 ps and then to 100 K, and relaxed it. r²SCAN at 500 eV (PAW, Γ point, dipole correction) then relaxed it for up to 12 steps, towards 0.12 eV/Å. Atoms tagged 0 stayed where the potentials put them, and those tagged 2 moved as one body. The undoped stacks' and crystalline oxides' values were calculated beforehand in the DFT code, with the same PAW files. A threshold shift is the vacuum step of a blank, which is the same stack with a layer of HfO₂, less this stack's.", "check_against_measurements": "This method missed its check: for six elements, differences between mean shifts were 0.32 V off, where 0.25 was allowed and predicting no change gives 0.44. That supports a large change's direction, and not its size. The other quantities are unchecked. No measured shift was compared for Ag. No measured shift was compared for Mo.", "limits": "There is no silicon channel, gate metal or fixed charge, and the layer was put at the interface by hand. The potentials have no explicit long-range electrostatics. PET-MAD's energies favour large dipoles more than r²SCAN's do, so it probably exaggerates differences between layers. The slab's free faces can set its gap. The melt's height is fixed by an assumed volume for each oxide, which the added thickness mostly repeats.", "note": "This is one small glass. Its step scatters from glass to glass by 0.6 to 1.2 V, depending on the layer, so only the mean of many is a prediction. A state's shares are as the DFT code divides it among the atoms, and another division would give other shares.", "zero_of_the_shifts": "The blank only adds HfO₂ to HfO₂, which should shift nothing, yet its vacuum step lies 0.26 ± 0.05 V from that of the stack with no layer, for an unknown cause. So the zero of these shifts is unsure by about that much, and those from the blank were mostly more negative than the measured ones.", "threshold_shift_of_all_cells_V": {"mean": -0.892, "standard_error": 0.084, "cells": 124, "mean_from_the_stack_with_no_layer": -0.617}, "r2SCAN": {"vacuum_step_hafnia_less_silica_eV": 0.018, "slab_gap_eV": 1.428, "highest_filled_state_shares": {"Si": 0.02, "O": 0.54, "Hf": 0.02, "Ag": 0.41, "Mo": 0.01}, "lowest_empty_state_shares": {"Si": 0.02, "O": 0.38, "Hf": 0.01, "Ag": 0.02, "Mo": 0.57}, "threshold_shift_V": -1.884, "largest_force_left_eV_per_angstrom": 0.09, "dopants": {"Ag": {"effective_coordination_number": 3.44, "oxygen_bond_angstrom": 2.325, "share_of_its_oxygens_on_Si": 0.6, "share_of_its_oxygens_on_Hf": 0.4}, "Mo": {"effective_coordination_number": 4.04, "oxygen_bond_angstrom": 1.79, "share_of_its_oxygens_on_Si": 0.22, "share_of_its_oxygens_on_Hf": 0.56}}, "Si_O_Si_bridges": 43, "oxygens_on_one_Si": 10, "O_O_bonds": 0}, "structure_from_the_learned_potentials": {"cell_angstrom": [10.5, 10.5, 29.0], "elements": "Si O O O O Si O Si O O O O O O O O Si O O O O Si Si O Si Si Si Si O O O O O O O O O Si O O O Si Si O O O Si O Si Si Si Si O O Si O O O O O O O Si Si O O Si Si O Si O O O O O O O Hf O O O O O O Hf Hf Hf Hf Hf Hf Hf O O Hf Hf Hf Hf Hf Hf Hf Hf Hf Hf O O O O O Hf O O O Hf O O Hf O O O O O O O O O O O O O Hf O O Hf O O O O O Hf O O O O O Ag Ag O Ag Ag O O Mo Ag O Mo O O O O Ag O", "tags": "00000110011001011111111110001000100000011011111001110100100101001111111022111212111212111222212111111221221221112122111222122212221122221112211211111111111111111", "positions_angstrom": [[9.438, 1.567, 7.332], [3.667, 6.087, 7.492], [10.252, 8.343, 5.712], [7.912, 2.169, 7.485], [0.241, 3.894, 8.614], [0.18, 8.84, 12.064], [10.255, 1.09, 16.243], [0.986, 3.529, 7.24], [6.335, 0.138, 7.247], [6.008, 2.307, 14.352], [4.295, 10.375, 10.669], [3.45, 8.221, 9.015], [4.907, 9.695, 5.355], [1.107, 2.577, 10.454], [9.073, 8.654, 8.211], [3.132, 3.952, 11.521], [0.658, 7.016, 14.667], [7.025, 0.088, 11.129], [0.267, 5.289, 11.135], [4.943, 10.409, 13.533], [1.717, 9.43, 11.899], [6.322, 7.018, 10.81], [8.411, 0.452, 11.963], [0.308, 8.0, 13.432], [10.018, 4.902, 9.732], [6.342, 1.71, 7.602], [2.511, 9.424, 8.425], [1.383, 8.343, 5.915], [9.337, 9.713, 12.404], [2.467, 2.821, 7.363], [5.47, 8.047, 7.295], [5.261, 2.635, 6.786], [6.506, 5.732, 11.708], [9.355, 0.16, 6.552], [1.267, 4.969, 6.566], [10.402, 2.577, 6.476], [9.43, 6.233, 8.952], [3.481, 10.419, 5.767], [10.253, 1.352, 8.726], [1.955, 10.361, 9.589], [5.41, 6.582, 9.495], [2.72, 5.62, 6.245], [4.884, 1.577, 13.397], [9.061, 3.611, 10.155], [5.878, 1.67, 9.236], [5.506, 8.154, 11.736], [2.035, 2.834, 11.753], [7.583, 8.795, 5.967], [6.082, 9.27, 6.432], [5.639, 0.832, 10.644], [2.66, 10.476, 11.049], [9.124, 7.736, 9.541], [2.229, 6.995, 5.482], [9.377, 1.288, 11.039], [9.071, 9.065, 6.623], [2.196, 9.582, 5.197], [0.944, 3.307, 12.864], [1.453, 8.596, 7.521], [3.56, 4.339, 5.579], [7.674, 7.737, 10.263], [3.37, 10.364, 7.407], [10.274, 8.146, 10.625], [4.518, 7.212, 8.304], [3.714, 2.834, 6.266], [9.146, 4.653, 13.171], [0.985, 5.632, 13.853], [7.573, 1.821, 14.699], [0.162, 4.733, 12.739], [2.608, 1.308, 11.931], [10.099, 2.28, 10.039], [5.351, 1.918, 11.85], [3.457, 1.497, 5.336], [0.246, 9.757, 21.777], [3.751, 1.983, 21.985], [8.076, 1.429, 13.192], [7.626, 8.746, 17.623], [3.77, 0.859, 19.332], [7.249, 0.51, 23.366], [1.126, 0.736, 18.654], [7.245, 9.756, 21.778], [0.124, 3.387, 17.87], [3.621, 2.321, 14.024], [5.562, 8.641, 20.167], [5.497, 6.917, 23.796], [7.418, 9.47, 19.643], [3.749, 0.509, 23.364], [3.821, 6.988, 16.2], [7.117, 4.569, 19.532], [9.147, 7.296, 17.593], [1.997, 8.348, 22.261], [8.998, 3.101, 22.281], [8.996, 4.475, 23.75], [1.999, 1.66, 23.801], [5.275, 2.003, 18.632], [5.498, 8.347, 22.261], [0.378, 4.477, 19.699], [0.02, 9.842, 19.656], [6.25, 10.033, 16.627], [3.84, 9.499, 19.603], [1.79, 7.242, 18.573], [3.717, 4.736, 19.568], [7.247, 5.767, 23.376], [3.747, 5.768, 23.375], [3.083, 5.893, 17.729], [8.997, 6.916, 23.796], [5.496, 9.722, 23.728], [6.878, 3.187, 18.16], [1.995, 4.475, 23.75], [5.499, 3.099, 22.282], [1.966, 7.343, 15.58], [4.027, 3.448, 17.928], [0.219, 8.598, 18.055], [0.247, 5.766, 23.374], [9.862, 6.925, 15.685], [3.746, 4.507, 21.796], [0.248, 0.51, 23.364], [9.041, 8.29, 20.065], [7.923, 5.869, 18.164], [0.106, 6.048, 18.37], [0.246, 4.508, 21.795], [5.497, 4.475, 23.75], [7.248, 4.509, 21.795], [2.039, 5.941, 20.053], [0.248, 1.985, 21.986], [9.0, 9.72, 23.729], [1.996, 6.916, 23.794], [1.989, 3.371, 20.111], [3.748, 7.231, 21.979], [0.247, 7.23, 21.978], [8.998, 8.346, 22.261], [5.386, 3.235, 20.232], [5.418, 5.695, 19.539], [2.0, 3.099, 22.281], [8.999, 1.659, 23.803], [7.247, 7.23, 21.978], [7.25, 1.985, 21.987], [8.858, 0.349, 19.591], [3.472, 8.396, 17.896], [4.122, 3.022, 15.906], [5.5, 1.66, 23.803], [1.999, 9.722, 23.73], [4.558, 5.067, 15.589], [6.17, 0.138, 18.547], [3.743, 9.756, 21.776], [7.827, 6.135, 13.983], [3.873, 5.025, 13.284], [7.503, 0.395, 15.459], [6.794, 4.63, 16.297], [9.706, 4.508, 15.929], [4.186, 7.255, 13.918], [9.021, 3.789, 20.151], [0.843, 1.856, 17.276], [7.444, 3.652, 11.976], [5.116, 8.635, 15.733], [5.351, 8.539, 13.553], [1.966, 8.714, 20.095], [8.2, 3.045, 15.434], [2.246, 2.354, 16.268], [6.969, 8.154, 13.976], [5.073, 4.2, 10.527], [5.053, 1.337, 16.597]]}, "structure_after_r2SCAN": {"cell_angstrom": [10.5, 10.5, 29.0], "elements": "Si O O O O Si O Si O O O O O O O O Si O O O O Si Si O Si Si Si Si O O O O O O O O O Si O O O Si Si O O O Si O Si Si Si Si O O Si O O O O O O O Si Si O O Si Si O Si O O O O O O O Hf O O O O O O Hf Hf Hf Hf Hf Hf Hf O O Hf Hf Hf Hf Hf Hf Hf Hf Hf Hf O O O O O Hf O O O Hf O O Hf O O O O O O O O O O O O O Hf O O Hf O O O O O Hf O O O O O Ag Ag O Ag Ag O O Mo Ag O Mo O O O O Ag O", "tags": "00000110011001011111111110001000100000011011111001110100100101001111111022111212111212111222212111111221221221112122111222122212221122221112211211111111111111111", "positions_angstrom": [[9.438, 1.567, 7.332], [3.667, 6.087, 7.492], [10.252, 8.343, 5.712], [7.912, 2.169, 7.485], [0.241, 3.894, 8.614], [0.166, 8.824, 12.047], [10.173, 1.014, 16.103], [0.986, 3.529, 7.24], [6.335, 0.138, 7.247], [5.981, 2.271, 14.306], [4.269, 10.362, 10.632], [3.45, 8.221, 9.015], [4.907, 9.695, 5.355], [1.058, 2.561, 10.47], [9.073, 8.654, 8.211], [3.079, 3.946, 11.487], [0.573, 6.993, 14.654], [6.989, 0.054, 11.1], [0.241, 5.263, 11.136], [4.918, 10.382, 13.472], [1.698, 9.416, 11.882], [6.324, 7.006, 10.793], [8.371, 0.417, 11.937], [0.279, 7.979, 13.407], [10.002, 4.892, 9.725], [6.342, 1.71, 7.602], [2.511, 9.424, 8.425], [1.383, 8.343, 5.915], [9.315, 9.689, 12.361], [2.467, 2.821, 7.363], [5.47, 8.047, 7.295], [5.261, 2.635, 6.786], [6.571, 5.694, 11.64], [9.355, 0.16, 6.552], [1.267, 4.969, 6.566], [10.402, 2.577, 6.476], [9.43, 6.233, 8.952], [3.481, 10.419, 5.767], [10.253, 1.352, 8.726], [1.928, 10.355, 9.574], [5.415, 6.569, 9.478], [2.72, 5.62, 6.245], [4.856, 1.548, 13.357], [9.026, 3.609, 10.122], [5.866, 1.657, 9.22], [5.488, 8.087, 11.736], [2.002, 2.814, 11.756], [7.583, 8.795, 5.967], [6.082, 9.27, 6.432], [5.614, 0.813, 10.619], [2.64, 10.458, 11.032], [9.12, 7.73, 9.536], [2.229, 6.995, 5.482], [9.305, 1.276, 11.003], [9.071, 9.065, 6.623], [2.196, 9.582, 5.197], [0.917, 3.28, 12.874], [1.453, 8.596, 7.521], [3.56, 4.339, 5.579], [7.665, 7.746, 10.244], [3.37, 10.364, 7.407], [10.277, 8.129, 10.607], [4.518, 7.212, 8.304], [3.714, 2.834, 6.266], [9.095, 4.596, 13.13], [0.905, 5.606, 13.852], [7.535, 1.776, 14.679], [0.119, 4.696, 12.732], [2.586, 1.295, 11.894], [10.056, 2.273, 10.041], [5.324, 1.905, 11.813], [3.457, 1.497, 5.336], [0.157, 9.657, 21.684], [3.662, 1.883, 21.892], [8.04, 1.382, 13.169], [7.518, 8.678, 17.536], [3.697, 0.749, 19.214], [7.16, 0.411, 23.272], [1.042, 0.636, 18.522], [7.156, 9.657, 21.685], [0.03, 3.287, 17.774], [3.584, 2.304, 13.944], [5.48, 8.576, 20.064], [5.408, 6.818, 23.703], [7.336, 9.406, 19.564], [3.66, 0.41, 23.271], [3.737, 6.938, 16.143], [7.031, 4.469, 19.447], [9.044, 7.248, 17.576], [1.908, 8.248, 22.168], [8.909, 3.002, 22.188], [8.907, 4.376, 23.657], [1.91, 1.561, 23.708], [5.185, 1.935, 18.542], [5.409, 8.248, 22.168], [0.284, 4.378, 19.606], [-0.046, 9.763, 19.565], [6.183, 9.995, 16.576], [3.742, 9.402, 19.527], [1.695, 7.145, 18.48], [3.625, 4.66, 19.49], [7.158, 5.668, 23.282], [3.658, 5.668, 23.282], [3.006, 5.815, 17.643], [8.908, 6.817, 23.703], [5.407, 9.622, 23.635], [6.771, 3.133, 18.038], [1.906, 4.376, 23.657], [5.41, 3.0, 22.189], [1.87, 7.309, 15.578], [3.916, 3.373, 17.85], [0.146, 8.522, 17.965], [0.158, 5.667, 23.281], [9.762, 6.91, 15.641], [3.657, 4.408, 21.703], [0.159, 0.411, 23.271], [8.95, 8.186, 19.931], [7.821, 5.798, 18.097], [0.011, 5.955, 18.281], [0.158, 4.409, 21.702], [5.408, 4.376, 23.656], [7.159, 4.41, 21.702], [1.944, 5.853, 19.964], [0.159, 1.886, 21.892], [8.911, 9.62, 23.636], [1.907, 6.817, 23.701], [1.89, 3.276, 20.007], [3.659, 7.131, 21.886], [0.158, 7.131, 21.884], [8.909, 8.247, 22.168], [5.308, 3.131, 20.142], [5.329, 5.595, 19.463], [1.91, 3.0, 22.188], [8.91, 1.56, 23.71], [7.158, 7.131, 21.885], [7.161, 1.886, 21.894], [8.797, 0.262, 19.53], [3.404, 8.305, 17.812], [4.025, 2.967, 15.859], [5.412, 1.56, 23.71], [1.91, 9.623, 23.636], [4.468, 5.018, 15.516], [6.163, 0.132, 18.473], [3.654, 9.656, 21.683], [7.809, 6.111, 13.89], [3.83, 4.988, 13.256], [7.443, 0.339, 15.413], [6.704, 4.635, 16.217], [9.592, 4.516, 15.93], [4.076, 7.24, 13.865], [8.932, 3.692, 20.054], [0.749, 1.768, 17.156], [7.398, 3.571, 12.01], [5.025, 8.609, 15.665], [5.283, 8.503, 13.56], [1.868, 8.615, 20.002], [8.172, 2.997, 15.397], [2.156, 2.276, 16.159], [6.892, 8.06, 13.98], [5.047, 4.23, 10.606], [4.966, 1.276, 16.5]]}, "run_times": ["melt and quench of 2 cells with the learned potential PET-MAD, 64 runs (161 atoms): 1,907 to 6,423 s each on 4 vCPUs (AMD EPYC, Intel Xeon).", "r²SCAN relaxation, 124 runs (161 atoms): 119 to 1,151 s each on 16 vCPUs (AMD EPYC, Intel Xeon).", "HSE06 single point, 4 runs (161 atoms): 482 to 932 s each on 16 vCPUs (AMD EPYC, Intel Xeon)."]}